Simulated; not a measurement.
{"step": "O2* → 2 O*", "face": "ScSi(010)", "about": "Part of a network of reactions for the thermal atomic layer deposition of ScSi on itself. The slab was cut from the crystal at rev-vdW-DF2's lattice (a = 3.975, b = 9.870, c = 3.658 Å), and is 7.6 Å thick, with its lowest 50% of atoms held and Sc and Si outermost. In rev-vdW-DF2 it had the lowest surface energy of 26 endings of 9 low-index faces that aren't polar, each in its smallest cell, at chemical potentials midway between those of the film's equilibria with its two neighbouring solids. In rev-vdW-DF2's tests of this slab with Cl, CO and an adatom, a finer k-mesh than the energies' moved an energy of adsorption by up to 0.01 eV (0.6%), a wider cell (where the site was the same) by 0.007 eV (0.3%), and more held layers by 0.02 eV (1.1%), where the percentages are of those energies' mean size. Its low work function can bring the program's warning of density in the vacuum, but 7.5 Å more vacuum moved the energies of HN(CH₃)₂, CH₃ and Br by at most 0.001 eV (0.1% of their binding).", "method": "Plane-wave PAW DFT in our DFT code. rev-vdW-DF2 made the structures and vibrations, from starts that learned potentials proposed, and r²SCAN+rVV10, optB88-vdW and RPBE are single points on those structures. optB88-vdW is close kin to rev-vdW-DF2, so their agreement shows little, and RPBE has no dispersion, so it binds large fragments too weakly. A star marks what is adsorbed. Each fragment is alone in its cell on a clean face, where a film that grows is crowded and rough. Energies are electronic, with no zero-point energy unless they say so. The slab is Sc32Si32, with its lowest 32 atoms held, in a cell of 1.16 nm² by 22.5 Å, with a dipole correction. Its k-mesh is 2×2 shifted for structures and 3×3 for energies, which are extrapolated from a Gaussian smearing of 0.2 eV. Each energy had a search for lower electronic states. rev-vdW-DF2's also tested for a magnet, and the other methods have spin only where it found one. Wavenumbers are with the slab held still, so by the reduced mass the stretch of a bond to one of its atoms is too low, by up to about half where that atom is much the lighter. Reactants and products are each at their lowest found, and apart, from runs that aren't among those timed here. For a metal complex that any cycle doses, a whole silane, H2, O2, O3 and N2O, that is only among the forms in which it lands from the gas. Free molecules and solids were relaxed in rev-vdW-DF2 too, in cells and meshes of their own, and each method has one cutoff for them and the slab. Atoms count as bonded within 1.22 times the sum of their covalent radii plus 0.1 Å, and hollows of different stacking aren't told apart.", "search": "The learned potential PET-MAD began 18 scans and 40 guesses with the bonds half made, and refined the lowest, which it also tried at 24 other places. Another learned potential climbed from 32 copies of the lowest tops. DFT tried 3 of the lowest paths, and a lower one may exist. Moves between sites and conformers are taken to be faster than the step. One calculator jumped between all these structures, which is the likely cause of any warning on its trajectory's energy.", "known_errors": ["Against 15 barriers of small molecules on Ru, Rh, Ir and NiAl, derived from measurements (three are those of functionals that match molecular beams, one of them RPBE), the mean absolute error was 0.41 eV (46% of the mean size) in rev-vdW-DF2, 0.50 (55%) in r²SCAN+rVV10, 0.35 (39%) in optB88-vdW and 0.16 (18%) in RPBE. On average rev-vdW-DF2 put the 7 from the gas 0.56 eV (77%) too low, the 5 splittings on the surface 0.29 eV (31%) too low and the 3 recombinations 0.28 eV (22%) too high. In rev-vdW-DF2, 29 differences between them of over 0.2 eV (0.87 on average) were 58% off, and 86% had the right sign. So rev-vdW-DF2 missed our pass mark (0.2 eV and 25%, with differences under 50% off and 85% right in sign). RPBE met it. Trends between faces are barely tested. No measured case had a halogen, a precursor or a large ligand, or was on Mo or a silicide.", "A random 162 steps were searched again on PET-MAD alone, about three times as hard and from another seed. In rev-vdW-DF2 its top was over 0.1 eV lower (about 14% of a typical barrier) in 24, and that much higher in 11. Only 10 of the lower ones were converged saddles that lead to the products, and those were at most 0.5 eV lower.", "As a test of the program alone, VASP made r²SCAN+rVV10 single points on the same structures for 1099 steps of smaller fragments without spin. Its barriers differed from our DFT code's by a mean 0.004 eV (0.6% of their mean size), and by at most 0.03."], "outcome": "The top is a saddle that was converged on DFT's forces, with a negative curvature along its mode. DFT relaxations from its two sides gave the structures before and after it. Those could stop at 0.05 eV/Å, so either may be a shelf and no true minimum.", "top_above_the_reactants_eV": {"rev-vdW-DF2": 0.26, "r²SCAN+rVV10": 0.35, "optB88-vdW": 0.28, "RPBE": 0.37, "range": "0.11 eV, 35% of their mean size (0.09 eV without RPBE)"}, "top_above_the_free_molecule_eV": {"rev-vdW-DF2": -3.76, "r²SCAN+rVV10": -3.63, "optB88-vdW": -3.9, "RPBE": -3.06, "range": "0.84 eV, 23% of their mean size (0.27 eV without RPBE)", "signs": "agree"}, "reaction_energy_eV": {"rev-vdW-DF2": -3.97, "r²SCAN+rVV10": -4.09, "optB88-vdW": -4.1, "RPBE": -3.91, "range": "0.19 eV, 5% of their mean size (0.13 eV without RPBE)", "signs": "agree"}, "rates": {"about": "By transition-state theory, at kT/h over the highest in free energy of the top and the two sides, with no tunnelling, diffusion or count of equivalent paths. Where two fragments meet, a constant is per site, and is to be multiplied by both coverages. The adsorbate's atoms vibrate harmonically on a rigid slab, with imaginary modes and those under 50 cm⁻¹ raised to that, which understates the entropy of what is loosely bound.", "°C": [200, 300, 400], "forward": {"rev-vdW-DF2_zero_point_change_to_the_top_eV": -0.05, "rev-vdW-DF2_prefactor_over_the_top_at_300_°C_per_s": "6.0e+12", "log10_rate_constant_per_s": {"rev-vdW-DF2": [10.5, 10.9, 11.3], "r²SCAN+rVV10": [9.5, 10.1, 10.5], "optB88-vdW": [10.3, 10.8, 11.1], "RPBE": [9.3, 10.0, 10.4], "range": [1.2, 0.9, 0.9], "range_without_RPBE": [1.0, 0.8, 0.8]}}, "backward": {"rev-vdW-DF2_zero_point_change_to_the_top_eV": -0.05, "rev-vdW-DF2_prefactor_over_the_top_at_300_°C_per_s": "1.8e+13", "log10_rate_constant_per_s": {"rev-vdW-DF2": [-31.4, -23.5, -18.0], "r²SCAN+rVV10": [-33.7, -25.4, -19.6], "optB88-vdW": [-32.9, -24.8, -19.1], "RPBE": [-31.9, -24.0, -18.4], "range": [2.3, 1.9, 1.6], "range_without_RPBE": [2.3, 1.9, 1.6]}}, "from_the_gas": {"about": "Of an ideal gas that is trapped at every collision, and then either leaves or takes this step, on 15 sites a nm².", "collisions_per_site_and_s_at_10_Pa": [14000.0, 13000.0, 12000.0], "log10_chance_per_collision": {"rev-vdW-DF2": [0.0, 0.0, 0.0], "r²SCAN+rVV10": [0.0, 0.0, 0.0], "optB88-vdW": [0.0, 0.0, 0.0], "RPBE": [0.0, 0.0, 0.0], "range": [0.0, 0.0, 0.0], "range_without_RPBE": [0.0, 0.0, 0.0]}}}, "in_rev-vdW-DF2": {"apart": {"O2*": "O to 1 Sc; O to 2 Sc", "O*": "O to 2 Sc"}, "along_the_path": {"before": {"eV_against_the_top_on_the_structures_mesh": 0.0, "parting_O1–O2_Å": 1.53, "bonded": "O to 2 Sc (×2)"}, "top": {"eV_against_the_top_on_the_structures_mesh": 0.0, "parting_O1–O2_Å": 1.57, "bonded": "O to 2 Sc (×2)"}, "after": {"eV_against_the_top_on_the_structures_mesh": -3.86, "parting_O1–O2_Å": 3.65, "bonded": "O to 2 Sc and 1 Si (×2)"}}, "at_the_top": {"bonds_to_the_slab_Å": {"O1–Sc(s)": [2.14, 2.14], "O2–Sc(s)": [2.14, 2.14]}, "own_bonds_Å": {"O1–O2": 1.57}, "bader_charge_e": -1.46, "bader_charges_e": {"O1": -0.73, "O2": -0.73}, "work_function_eV": {"clean": 2.93, "with_it": 3.41}, "d_band_centre_of_the_bonded_atoms_when_clean_eV": 1.38, "largest_move_of_a_slab_atom_Å": 0.41, "wavenumbers_cm-1": "177i 102 253 268 275 521", "structure_Å": "O1 0.00 0.00 1.56; O2 1.16 -1.06 1.56; Sc(s) 1.62 0.60 0.29; Sc(s) -0.46 -1.66 0.29"}}, "doubts": ["Some of these results are doubtful; see the notes after them."], "notes_on_the_results": {"doubts": ["On PET-MAD the molecule broke as it landed in 13 of 40 tries, so it probably also has a faster way to split than this one."]}, "run_times": ["a search for a fragment's poses with the learned potential PET-MAD (66 atoms): 201 s on 16 vCPUs (AMD EPYC).", "a search for a step's saddles with the learned potential PET-MAD (66 atoms): 1,120 s on 16 vCPUs (Intel Xeon).", "rev-vdW-DF2 search for a saddle and its ends in our DFT code, with the learned potential PET-MAD choosing the steps, 2 runs (66 atoms): 153 to 831 s each on 16 vCPUs (AMD EPYC).", "rev-vdW-DF2 relaxation of a slab in our DFT code (64 atoms): 66 s on 16 vCPUs (Intel Xeon).", "rev-vdW-DF2 single point on a slab in our DFT code, with a search for lower electronic states, 3 runs (64 to 66 atoms): 38 to 227 s each on 16 vCPUs (AMD EPYC, Intel Xeon).", "r²SCAN+rVV10 single point on a slab in our DFT code, with a search for lower electronic states, 2 runs (64 to 66 atoms): 91 to 267 s each on 16 vCPUs (AMD EPYC, Intel Xeon).", "optB88-vdW single point on a slab in our DFT code, with a search for lower electronic states, 2 runs (64 to 66 atoms): 47 to 58 s each on 16 vCPUs (AMD EPYC).", "RPBE single point on a slab in our DFT code, with a search for lower electronic states, 2 runs (64 to 66 atoms): 34 to 60 s each on 16 vCPUs (AMD EPYC, Intel Xeon).", "searches for saddles and their ends with a learned potential, and not DFT (66 atoms): 15 s on one shared H100.", "rev-vdW-DF2 force constants of an adsorbate by finite differences in our DFT code (66 atoms): 174 s on 16 vCPUs (Intel Xeon)."]}